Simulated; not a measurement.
{"formula": "TaFe2Ir", "space_group": "P4/mmm", "property": "Bader charges", "method": {"name": "r²SCAN, with Bader's analysis of the density", "program": "our DFT code", "known_error": "In our tests on over 100 crystals, our DFT code's and VASP's mean charges of an element differed by 0.01 e in the median, and by about 0.3 e at most, in perchlorates, where our DFT code's match a calculation with all the electrons."}, "notes": ["A Bader charge is not an oxidation state: in a salt it's usually smaller, and in an alloy it also counts how the atoms share the space.", "Our own script averages the atoms' charges, and gives any maximum of the density on a bond between two like atoms of a non-metal or metalloid to those atoms.", "Electrons between the atoms, as in an electride, count as an atom's unless the density has a maximum there.", "The values leave out spin–orbit coupling.", "The remaining notes are on the crystal's structure and ground state.", "r²SCAN puts the magnetic metals Cr, Fe and Co too low in energy beside many of their compounds, so one that has been made can seem unstable, most of all where that element is among its competing phases.", "r²SCAN can give a metal moments that are too large, or that the real one lacks, and can choose the wrong order."], "structure": {"cell": {"a": 3.861, "c": 3.66}, "sites": [["Ta", "1a", 0, 0, 0], ["Fe", "2e", 0, 0.5, 0.5], ["Ir", "1c", 0.5, 0.5, 0]], "relaxed_in": "r²SCAN", "starting_structure": "a calculated one from the Alexandria database"}, "values": {"mean_charges_e": {"Ta": 1.28, "Fe": 0.07, "Ir": -1.42}, "mean_basin_volumes_Å3": {"Ta": 12.8, "Fe": 11.3, "Ir": 19.1}}, "ground_state": {"method": "r²SCAN", "program": "our DFT code", "energy_above_hull_meV_per_atom": 101, "magnetic_order": "antiferromagnetic"}, "run_times": {"this_property": ["Our DFT code, r²SCAN single point with Bader charges (4 atoms, 3,744 k-points, spin-polarised): 45 s on 16 vCPUs (AMD EPYC)."]}}